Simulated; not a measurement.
{"material": "amorphous SiO₂/largely crystalline HfO₂ with an oxide layer of 75% Pr and 25% P", "family": "dipole layers between amorphous silica and largely crystalline hafnia", "design": {"dopant": "Pr", "codopant": "P", "share": 25}, "added_cations_1e14_per_cm2": {"P": 1.81, "Pr": 5.44}, "method": "Learned potentials made this structure. NEP89 quenched the two films, and PET-MAD relaxed them, and then, with every mass set to 25 u, melted the middle of the stack at 5000 K, held it at 3200 K for 4.5 ps, cooled it to 1400 K in 9 ps and then to 100 K, and relaxed it. r²SCAN in our DFT code at 500 eV (PAW, Γ point, dipole correction) then relaxed it for up to 12 steps, towards 0.12 eV/Å. Atoms tagged 0 stayed where the potentials put them, and those tagged 2 moved as one body. The undoped stacks' and crystalline oxides' values were calculated beforehand in our DFT code, with the same PAW files. A threshold shift is the vacuum step of a blank, which is the same stack with a layer of HfO₂, less this stack's. The learned potential is poor for open 4f shells, so it melted La in place of Pr, and only the DFT relaxation tells the two apart. There Pr is trivalent, with its 4f electrons held in the core, so their levels are left out of the gap. In trials with P alone, no chain of bonds joined the silica to the hafnia in 3 of 16 cells. The shift of such a cell is that of two separate faces with the oxide between them, and not of a bonded gate stack.", "check_against_measurements": "This method missed its check: for six elements, differences between mean shifts were 0.32 V off, where 0.25 was allowed and predicting no change gives 0.44. That supports a large change's direction, and not its size. The other quantities are unchecked. No measured shift was compared for P. No measured shift was compared for Pr.", "limits": "There is no silicon channel, gate metal or fixed charge, and the layer was put at the interface by hand. The potentials have no explicit long-range electrostatics. PET-MAD's energies favour large dipoles more than r²SCAN's do, so it probably exaggerates differences between layers. The slab's free faces can set its gap. The melt's height is fixed by an assumed volume for each oxide, which the added thickness mostly repeats.", "note": "This is one small glass. Its step scatters from glass to glass by 0.6 to 1.2 V, depending on the layer, so only the mean of many is a prediction. A state's shares are as our DFT code divides it among the atoms, and another division would give other shares.", "caution": "Some of these results are doubtful; see the notes after them.", "zero_of_the_shifts": "The blank only adds HfO₂ to HfO₂, which should shift nothing, yet its vacuum step lies 0.26 ± 0.05 V from that of the stack with no layer, for an unknown cause. So the zero of these shifts is unsure by about that much, and those from the blank were mostly more negative than the measured ones.", "threshold_shift_of_all_cells_V": {"mean": -0.484, "standard_error": 0.085, "cells": 127, "mean_from_the_stack_with_no_layer": -0.223}, "r2SCAN": {"vacuum_step_hafnia_less_silica_eV": -1.649, "slab_gap_eV": 4.252, "highest_filled_state_shares": {"Si": 0.04, "O": 0.94, "Hf": 0.0, "Pr": 0.01, "P": 0.0}, "lowest_empty_state_shares": {"Si": 0.0, "O": 0.4, "Hf": 0.59, "Pr": 0.0, "P": 0.0}, "threshold_shift_V": 0.257, "largest_force_left_eV_per_angstrom": 0.097, "dopants": {"P": {"effective_coordination_number": 3.98, "oxygen_bond_angstrom": 1.54, "share_of_its_oxygens_on_Si": 0.0, "share_of_its_oxygens_on_Hf": 0.75}, "Pr": {"effective_coordination_number": 5.27, "oxygen_bond_angstrom": 2.399, "share_of_its_oxygens_on_Si": 0.65, "share_of_its_oxygens_on_Hf": 0.42}}, "Si_O_Si_bridges": 40, "oxygens_on_one_Si": 15, "O_O_bonds": 0}, "structure_from_the_learned_potentials": {"cell_angstrom": [10.5, 10.5, 30.0], "elements": "Si O O O O O O O O O Si Si O Si O O O O O Si O O Si Si Si O O Si O O O O O Si Si Si Si O O O Si O Si O O Si O Si O O O O O O O Si Si O O Si O Si Si O O Si O O O O O Si Hf Hf O Hf Hf O O O Hf O Hf O O O O O O O O O O O Hf Hf O O O O O O O O O O O Hf O O O Hf O Hf Hf O Hf O O Hf O Hf Hf O O Hf O O Hf O O Hf Hf O Hf O O O Hf O Hf O O Hf Pr Pr O Pr P O Pr O O P O Pr O O O O O Pr O O O O", "tags": "0100100000001111101000011001101000111101010101101010101100100110000111101112121222122222222111221122211212211212121112121222111221112121111212211111111111111111111111", "positions_angstrom": [[1.001, 0.464, 6.388], [0.65, 8.925, 9.95], [0.733, 9.462, 5.761], [10.414, 1.648, 6.046], [4.681, 0.456, 12.792], [9.079, 9.995, 8.725], [3.467, 5.588, 7.6], [7.79, 6.24, 5.4], [2.524, 7.428, 5.775], [0.857, 7.606, 7.713], [3.625, 1.691, 6.851], [9.263, 5.832, 5.982], [0.665, 10.131, 12.737], [4.703, 9.472, 13.48], [7.837, 2.227, 13.053], [10.296, 2.11, 12.447], [8.784, 6.877, 11.567], [1.061, 4.887, 7.949], [2.368, 1.533, 12.022], [0.24, 6.236, 8.342], [2.949, 3.075, 7.338], [9.174, 3.035, 8.079], [0.988, 7.881, 6.11], [8.984, 5.536, 10.779], [2.306, 5.107, 11.086], [4.939, 6.402, 5.451], [7.831, 2.153, 6.022], [0.83, 0.962, 11.846], [10.454, 5.936, 9.946], [4.55, 7.909, 7.532], [4.622, 1.651, 10.459], [6.599, 3.22, 8.079], [0.977, 0.293, 7.994], [2.572, 4.368, 8.212], [8.804, 2.733, 11.891], [0.126, 10.227, 9.236], [0.056, 6.714, 15.522], [7.235, 9.139, 10.598], [10.41, 6.859, 5.39], [5.38, 8.422, 12.401], [3.802, 6.824, 6.567], [8.153, 2.44, 10.4], [9.294, 2.764, 6.456], [7.964, 4.895, 9.68], [5.089, 1.95, 6.184], [5.716, 8.542, 10.827], [2.755, 4.2, 9.829], [7.906, 3.385, 9.056], [1.688, 4.389, 12.322], [3.947, 0.714, 8.085], [3.247, 4.113, 14.956], [9.305, 6.053, 7.607], [0.305, 0.929, 10.33], [6.349, 5.993, 7.562], [2.487, 6.642, 11.083], [4.676, 3.684, 14.256], [7.565, 9.588, 9.055], [6.233, 4.165, 5.625], [0.514, 7.381, 14.136], [6.339, 5.727, 5.955], [6.504, 0.295, 8.83], [4.944, 0.469, 9.348], [4.014, 1.679, 11.976], [2.498, 0.951, 5.94], [7.126, 8.416, 8.036], [6.422, 2.822, 6.492], [9.533, 4.225, 5.73], [9.244, 4.314, 11.853], [5.647, 7.208, 9.882], [5.628, 4.978, 14.46], [4.642, 9.583, 10.145], [5.906, 7.376, 8.267], [5.492, 5.236, 19.909], [8.798, 2.755, 20.555], [8.705, 9.719, 18.757], [8.808, 6.965, 24.181], [5.334, 8.357, 20.454], [1.804, 8.22, 22.597], [1.808, 1.494, 15.62], [1.807, 0.245, 22.792], [3.557, 9.632, 23.081], [5.306, 8.22, 22.599], [1.41, 0.421, 20.044], [0.06, 5.816, 24.605], [3.557, 3.009, 24.552], [8.807, 5.493, 22.795], [0.057, 8.255, 24.554], [5.305, 2.969, 22.596], [7.053, 3.008, 24.551], [7.056, 8.258, 24.557], [3.558, 0.569, 24.605], [7.052, 8.385, 16.762], [4.074, 4.025, 20.755], [8.947, 6.703, 15.815], [3.557, 4.38, 23.081], [0.057, 9.63, 23.083], [0.115, 7.038, 20.775], [9.105, 7.156, 18.733], [0.058, 3.007, 24.55], [7.056, 0.568, 24.61], [1.807, 2.97, 22.596], [6.622, 6.871, 20.04], [10.099, 4.342, 20.805], [3.558, 5.818, 24.608], [5.503, 1.984, 18.954], [8.806, 8.22, 22.599], [5.309, 0.244, 22.791], [9.028, 8.548, 17.07], [6.468, 0.787, 16.982], [5.306, 5.494, 22.792], [1.562, 1.086, 18.076], [7.056, 9.63, 23.085], [1.687, 9.067, 19.182], [1.808, 6.965, 24.179], [4.818, 2.158, 20.79], [7.348, 3.704, 16.83], [7.064, 0.408, 19.069], [8.806, 0.244, 22.796], [10.36, 1.634, 20.337], [5.308, 1.715, 24.179], [6.991, 4.187, 20.82], [8.807, 1.716, 24.181], [5.306, 6.965, 24.181], [7.055, 5.819, 24.605], [4.507, 7.446, 16.623], [5.224, 9.308, 16.728], [9.521, 4.241, 17.994], [0.058, 0.568, 24.606], [1.808, 1.717, 24.179], [1.716, 6.039, 18.907], [7.142, 9.383, 20.886], [2.104, 7.684, 20.43], [7.055, 4.381, 23.081], [10.478, 9.624, 21.007], [0.058, 4.381, 23.08], [5.495, 9.568, 18.8], [7.118, 1.487, 20.748], [4.018, 6.787, 20.046], [9.01, 8.397, 20.428], [1.81, 5.495, 22.789], [10.341, 5.652, 19.336], [3.553, 8.259, 24.551], [8.806, 2.97, 22.597], [5.474, 2.711, 17.129], [7.63, 0.879, 14.843], [1.086, 3.482, 14.322], [5.182, 4.736, 17.911], [2.987, 5.721, 16.986], [2.568, 1.314, 16.957], [0.536, 7.847, 16.634], [1.294, 9.58, 14.992], [3.407, 2.574, 17.258], [4.381, 3.081, 12.742], [8.73, 3.131, 17.301], [9.358, 9.928, 15.673], [0.463, 7.774, 11.794], [3.147, 1.246, 20.58], [9.392, 2.504, 16.097], [0.836, 5.317, 15.792], [5.75, 9.663, 14.741], [3.281, 9.024, 14.03], [6.638, 6.106, 16.111], [3.479, 0.065, 16.759], [8.37, 2.139, 18.464], [3.529, 9.152, 21.038], [5.373, 2.454, 15.119]]}, "structure_after_r2SCAN": {"cell_angstrom": [10.5, 10.5, 30.0], "elements": "Si O O O O O O O O O Si Si O Si O O O O O Si O O Si Si Si O O Si O O O O O Si Si Si Si O O O Si O Si O O Si O Si O O O O O O O Si Si O O Si O Si Si O O Si O O O O O Si Hf Hf O Hf Hf O O O Hf O Hf O O O O O O O O O O O Hf Hf O O O O O O O O O O O Hf O O O Hf O Hf Hf O Hf O O Hf O Hf Hf O O Hf O O Hf O O Hf Hf O Hf O O O Hf O Hf O O Hf Pr Pr O Pr P O Pr O O P O Pr O O O O O Pr O O O O", "tags": "0100100000001111101000011001101000111101010101101010101100100110000111101112121222122222222111221122211212211212121112121222111221112121111212211111111111111111111111", "positions_angstrom": [[1.001, 0.464, 6.388], [0.684, 8.966, 9.927], [0.733, 9.462, 5.761], [10.414, 1.648, 6.046], [4.541, 0.411, 12.709], [9.079, 9.995, 8.725], [3.467, 5.588, 7.6], [7.79, 6.24, 5.4], [2.524, 7.428, 5.775], [0.857, 7.606, 7.713], [3.625, 1.691, 6.851], [9.263, 5.832, 5.982], [0.616, 10.096, 12.684], [4.608, 9.432, 13.387], [7.74, 2.234, 12.988], [10.236, 2.085, 12.463], [8.804, 6.88, 11.589], [1.061, 4.887, 7.949], [2.285, 1.552, 11.97], [0.24, 6.236, 8.342], [2.949, 3.075, 7.338], [9.174, 3.035, 8.079], [0.988, 7.881, 6.11], [8.978, 5.539, 10.79], [2.348, 5.094, 11.069], [4.939, 6.402, 5.451], [7.831, 2.153, 6.022], [0.762, 0.948, 11.818], [10.438, 5.956, 9.943], [4.55, 7.909, 7.532], [4.585, 1.634, 10.411], [6.599, 3.22, 8.079], [0.977, 0.293, 7.994], [2.572, 4.368, 8.212], [8.753, 2.737, 11.88], [0.117, 10.243, 9.228], [0.026, 6.639, 15.359], [7.212, 9.13, 10.594], [10.41, 6.859, 5.39], [5.3, 8.378, 12.337], [3.802, 6.824, 6.567], [8.142, 2.428, 10.381], [9.294, 2.764, 6.456], [7.969, 4.894, 9.686], [5.089, 1.95, 6.184], [5.692, 8.515, 10.788], [2.784, 4.178, 9.82], [7.906, 3.385, 9.056], [1.632, 4.422, 12.27], [3.947, 0.714, 8.085], [3.228, 4.042, 14.854], [9.305, 6.053, 7.607], [0.224, 0.956, 10.312], [6.349, 5.993, 7.562], [2.521, 6.629, 11.021], [4.648, 3.646, 14.118], [7.565, 9.588, 9.055], [6.233, 4.165, 5.625], [0.496, 7.359, 14.01], [6.339, 5.727, 5.955], [6.504, 0.295, 8.83], [4.94, 0.451, 9.327], [3.933, 1.661, 11.897], [2.498, 0.951, 5.94], [7.126, 8.416, 8.036], [6.422, 2.822, 6.492], [9.533, 4.225, 5.73], [9.22, 4.307, 11.861], [5.65, 7.175, 9.868], [5.603, 4.925, 14.297], [4.634, 9.556, 10.095], [5.906, 7.376, 8.267], [5.444, 5.069, 19.701], [8.799, 2.563, 20.319], [8.684, 9.568, 18.566], [8.785, 6.749, 23.947], [5.308, 8.187, 20.219], [1.782, 8.003, 22.363], [1.77, 1.418, 15.444], [1.785, 0.028, 22.558], [3.534, 9.415, 22.846], [5.284, 8.003, 22.365], [1.403, 0.232, 19.824], [0.038, 5.599, 24.371], [3.534, 2.792, 24.318], [8.785, 5.276, 22.561], [0.034, 8.039, 24.32], [5.283, 2.752, 22.361], [7.03, 2.791, 24.317], [7.034, 8.041, 24.322], [3.536, 0.352, 24.371], [6.999, 8.284, 16.555], [4.032, 3.846, 20.553], [8.914, 6.587, 15.625], [3.535, 4.164, 22.846], [0.034, 9.414, 22.849], [0.088, 6.85, 20.56], [9.066, 6.982, 18.524], [0.035, 2.79, 24.316], [7.034, 0.352, 24.376], [1.785, 2.754, 22.362], [6.582, 6.695, 19.782], [10.073, 4.153, 20.569], [3.535, 5.601, 24.374], [5.492, 1.853, 18.737], [8.784, 8.003, 22.365], [5.286, 0.028, 22.557], [8.968, 8.429, 16.879], [6.438, 0.695, 16.775], [5.283, 5.278, 22.558], [1.501, 0.955, 17.876], [7.034, 9.414, 22.851], [1.684, 8.891, 18.942], [1.786, 6.748, 23.945], [4.795, 1.987, 20.554], [7.318, 3.639, 16.699], [7.04, 0.26, 18.819], [8.784, 0.027, 22.562], [10.336, 1.424, 20.126], [5.285, 1.499, 23.945], [6.942, 4.004, 20.598], [8.784, 1.499, 23.946], [5.284, 6.749, 23.947], [7.033, 5.602, 24.371], [4.486, 7.313, 16.453], [5.151, 9.176, 16.531], [9.546, 4.082, 17.763], [0.035, 0.351, 24.372], [1.786, 1.5, 23.945], [1.698, 5.879, 18.693], [7.111, 9.181, 20.678], [2.071, 7.504, 20.198], [7.033, 4.165, 22.846], [10.477, 9.414, 20.776], [0.036, 4.164, 22.846], [5.462, 9.431, 18.587], [7.112, 1.299, 20.509], [3.99, 6.607, 19.859], [8.979, 8.215, 20.201], [1.787, 5.278, 22.555], [10.333, 5.488, 19.117], [3.53, 8.042, 24.317], [8.784, 2.753, 22.363], [5.434, 2.606, 16.93], [7.584, 0.738, 14.671], [1.049, 3.398, 14.218], [5.136, 4.63, 17.686], [2.986, 5.588, 16.765], [2.527, 1.216, 16.782], [0.481, 7.77, 16.483], [1.214, 9.518, 14.914], [3.358, 2.467, 17.113], [4.319, 3.076, 12.61], [8.7, 3.01, 17.081], [9.3, 9.832, 15.516], [0.514, 7.726, 11.719], [3.138, 1.071, 20.334], [9.306, 2.404, 15.837], [0.81, 5.246, 15.624], [5.707, 9.639, 14.595], [3.233, 8.927, 13.992], [6.62, 5.985, 15.98], [3.426, -0.035, 16.58], [8.365, 1.99, 18.223], [3.5, 8.98, 20.806], [5.331, 2.382, 14.942]]}, "notes_on_the_results": {"known_limit": "Where our DFT code holds a lanthanide's 4f shell in the core, it uses pslibrary's PAW files with an added f projector. That projector was set by agreement with VASP, so a repeat in VASP isn't wholly independent. "}, "run_times": ["melt and quench of 2 cells with the learned potential PET-MAD, 64 runs (166 atoms): 2,110 to 5,185 s each on 4 vCPUs (AMD EPYC, Intel Xeon).", "r²SCAN relaxation in our DFT code, 127 runs (166 atoms): 153 to 1,042 s each on 16 vCPUs (AMD EPYC, Intel Xeon).", "HSE06 single point in our DFT code, 4 runs (166 atoms): 473 to 722 s each on 16 vCPUs (AMD EPYC)."]}